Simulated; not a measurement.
{"formula": "MgSc2Se4", "space_group": "Fd-3m", "property": "point defect", "of": {"defect": "interstitial H"}, "method": {"name": "HSE06 supercell at one k-point, with the atoms held where r²SCAN left them after a search in PBEsol, and corrected for its size", "program": "VASP 6.6.1, with our DFT code for the band gap and the permittivities, and pydefect 0.10.1 for the correction", "known_error": "Hydrogen's levels were 0.09 eV from measured ones on average in eight semiconductors."}, "notes": ["Charges from +1 to −1 were calculated, in a supercell of 56 atoms whose images lie 11.2 Å apart. There, at one mean-value k-point, away from Γ, VASP relaxed ten defect structures with PBEsol, and then, with r²SCAN, the best at each charge that the defect held. A relaxation stops, often at its first step in the second functional, once it is predicted to gain under 4 meV more in the first or 8 meV in the second, and that gain is counted. One that runs out of steps may have up to 50 meV left. The size correction (after Kumagai and Oba) uses a static permittivity of 14.6.", "Only its likeliest places were calculated, so a lower one may have been missed. Only the nearest neighbours are listed, so longer bonds may be left out.", "The remaining notes are on the crystal's structure and ground state.", "The gap in r²SCAN is typically 20 to 30% too narrow, by our tests."], "caution": "The crystal's structure or ground state is in some doubt; see the notes after the results.", "structure": {"origin_choice": 2, "cell": {"a": 11.176}, "sites": [["Mg", "8a", 0.125, 0.125, 0.125], ["Sc", "16d", 0.5, 0.5, 0.5], ["Se", "32e", 0.2575, 0.2575, 0.2575]], "relaxed_in": "r²SCAN", "starting_structure": "a calculated one from the Materials Project"}, "values": {"host_band_gap_eV": 2.03, "stable_charges": [1, -1], "transition_levels": [{"charges": "+1/-1", "above_valence_band_eV": 1.61, "below_conduction_band_eV": 0.42}]}, "ground_state": {"method": "r²SCAN", "program": "our DFT code", "energy_above_hull_meV_per_atom": 0, "magnetic_order": "none"}, "notes_on_the_results": {"notes": ["VASP then ran HSE06 on two of the defect's structures and on the perfect cell, with the atoms held. Those are the states that were stable in r²SCAN or might become so, and the hybrid hasn't tested any other charge. The valence-band top is the perfect cell's highest level, moved by r²SCAN's step from its k-point to the true top, and the gap of 2.0 eV is HSE06's by our DFT code.", "As the Fermi level rises through the gap, the defect's charge goes from +1 to −1. (+1/−1) lies 1.61 eV above the valence-band top and 0.42 eV below the conduction-band bottom. It takes more than one electron at once (negative U), and there the charge 0 lies 0.39 eV higher by a hydrogen-like estimate.", "Counting from the valence-band top, the study from r²SCAN's energies, in the same gap, has (+1/−1) at 1.52 eV.", "At a charge of +1, it has 1 Se at 1.54 Å. At a charge of −1, it has 4 Sc at 2.18 to 2.20 Å and 4 Se at 2.48 Å.", "The remaining notes are on the crystal's structure and ground state.", "Learned potentials relaxed some other structures of this formula and put them higher, and DFT didn't calculate them, so one may still be lower."]}, "run_times": {"this_property": ["Our DFT code, r²SCAN single point (14 atoms, 3×3×3 k-mesh): 5 s on 4 vCPUs (AMD EPYC 9R45).", "Our DFT code, HSE06 single point (14 atoms, 3×3×3 k-mesh): 29 s on 16 vCPUs (AMD EPYC).", "Our DFT code, r²SCAN single point with band energies (14 atoms, 4×4×4 k-mesh, bands at 4 k-points): 10 s on 4 vCPUs (AMD EPYC).", "Our DFT code, r²SCAN DFPT Γ-point phonons, permittivity and Born charges with their ground state (14 atoms, 4×4×4 k-mesh, further k-points of its own for the field's response): 1.8 min on 4 vCPUs (AMD EPYC 9R45).", "pydefect, finite-size charge corrections, 12 runs: 2 to 3 s each on 4 vCPUs (AMD EPYC), summing to 30 s.", "Its runs, timed or not, include those on the perfect crystal, and the semilocal search for the defect's structures."]}}